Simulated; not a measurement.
{"series": "The resistivity of H in place of an atom in conductors for wiring", "what_changes": "the conductor, and the site in a compound", "about": "These values are gathered from the members' own records, and the series may have further members that aren't given here. A pair of members is compared in the methods that have both. The methods disagree on it if two put it in opposite orders, each by more than any stated margin, and it's otherwise too close to tell if one is within that margin. Signs are counted likewise. A percentage is null where the mean size is within the margin. Agreement between methods doesn't show that they're right.", "quantities": [{"quantity": "the added resistivity in the dilute limit, in µΩ·cm per at.%, as a mean over directions", "methods_and_checks": ["The cold residual resistivity of a lone relaxed defect, by plane-wave PAW DFT, with no spin–orbit coupling. This method passed its lab check on elemental metals. The main method differed from the measured residual resistivities of 67 solutes and vacancies, in 12 elemental metals, by 30% on average, where our limit for passing is 35%. The 6 vacancies were off by a factor of 1.6 on average (5 too high), and the 12 solutes in cobalt by a factor of 1.6 on average (11 too low). The worst was a magnetic solute, too low by a factor of 4.9 in r²SCAN, but within a quarter in three other functionals. The main method differed from 6 less certain values, among them Ru's only two, by a factor of 2.3 on average. We found no measurement for Rh, Ir or a compound."], "members": [{"member": "Cu: H bound to a vacancy on the Cu site", "r²SCAN": 2.99, "PBEsol": 2.74, "RPBE": 3.04, "LAK": 3.38}, {"member": "Al3Sc: H bound to a vacancy on the Al site", "r²SCAN": 10.2, "PBEsol": 9.67, "RPBE": 9.7, "LAK": 10.4}, {"member": "Al3Sc: H in a hole 2.0 Å from a vacancy on the Sc site", "r²SCAN": 12.9, "PBEsol": 12.9, "RPBE": 12.5, "LAK": 12.7}, {"member": "CoSi2: H bound to a vacancy on the Co site", "r²SCAN": 11.8, "PBEsol": 11.0, "RPBE": 11.8, "LAK": 13.1}, {"member": "CoSi2: H bound to a vacancy on the Si site", "r²SCAN": 20.5, "PBEsol": 20.1, "RPBE": 20.4, "LAK": 20.8}, {"member": "CuAl2: H bound to a vacancy on the Al site", "r²SCAN": 8.16, "PBEsol": 7.44, "RPBE": 7.38, "LAK": 8.59}, {"member": "CuAl2: H off the middle of the Cu site", "note": "In r²SCAN it's only metastable, since the same atoms are 0.06 eV lower as a pair: H in a hole 3.5 Å from a vacancy on the Cu site.", "r²SCAN": 4.04, "PBEsol": 3.65, "RPBE": 3.56, "LAK": 4.11}, {"member": "Ir: H bound to a vacancy on the Ir site", "r²SCAN": 4.29, "PBEsol": 4.23, "RPBE": 4.28, "LAK": 4.45}, {"member": "Mo: H bound to a vacancy on the Mo site", "r²SCAN": 5.68, "PBEsol": 5.01, "RPBE": 5.48, "LAK": 6.98}, {"member": "NiAl: H bound to a vacancy on the Ni site", "r²SCAN": 5.33, "PBEsol": 5.05, "RPBE": 5.13, "LAK": 5.53}, {"member": "NiSi: H bound to a vacancy on the Ni site", "note": "Another form lies within 0.04 eV, and may be the real one.", "r²SCAN": 14.4, "PBEsol": 13.7, "RPBE": 14.0, "LAK": 14.9}, {"member": "NiSi: H bound to a vacancy on the Si site", "r²SCAN": 10.4, "PBEsol": 9.63, "RPBE": 10.1, "LAK": 11.1}, {"member": "Rh: H bound to a vacancy on the Rh site", "r²SCAN": 3.35, "PBEsol": 3.41, "RPBE": 3.4, "LAK": 3.31}, {"member": "Ru: H bound to a vacancy on the Ru site", "note": "Another form lies within 0.04 eV, and may be the real one.", "r²SCAN": 7.07, "PBEsol": 7.07, "RPBE": 7.14, "LAK": 7.25}, {"member": "RuAl: H bound to a vacancy on the Ru site", "r²SCAN": 7.08, "PBEsol": 6.96, "RPBE": 7.16, "LAK": 7.28}, {"member": "Ta: H bound to a vacancy on the Ta site", "r²SCAN": 5.87, "PBEsol": 5.44, "RPBE": 5.81, "LAK": 6.84}, {"member": "TiSi2: H bound to a vacancy on the Si site", "r²SCAN": 27.3, "PBEsol": 27.0, "RPBE": 26.9, "LAK": 27.0}, {"member": "TiSi2: H bound to a vacancy on the Ti site", "r²SCAN": 30.1, "PBEsol": 30.9, "RPBE": 30.0, "LAK": 29.5}, {"member": "Al3Ti: H beside a vacancy on the Ti site", "r²SCAN": 39.1, "PBEsol": 39.8, "RPBE": 39.8, "LAK": 38.6}, {"member": "Al3Ti: H bound to a vacancy on the Al site 2b", "r²SCAN": 11.4, "PBEsol": 11.2, "RPBE": 11.3, "LAK": 11.2}, {"member": "Al3Ti: H bound to a vacancy on the Al site 4d", "r²SCAN": 16.8, "PBEsol": 16.5, "RPBE": 16.8, "LAK": 16.5}, {"member": "Al3Zr: H bound to a vacancy on the Al site 4c", "r²SCAN": 13.3, "PBEsol": 12.5, "RPBE": 13.0, "LAK": 13.4}, {"member": "Al3Zr: H bound to a vacancy on the Al site 4d", "r²SCAN": 13.5, "PBEsol": 12.8, "RPBE": 13.2, "LAK": 13.7}, {"member": "Al3Zr: H bound to a vacancy on the Al site 4e", "r²SCAN": 13.6, "PBEsol": 12.7, "RPBE": 13.1, "LAK": 13.7}, {"member": "Al3Zr: H bound to a vacancy on the Zr site", "r²SCAN": 39.5, "PBEsol": 39.5, "RPBE": 39.5, "LAK": 38.3}, {"member": "Al: H bound to a vacancy on the Al site", "r²SCAN": 2.24, "PBEsol": 1.96, "RPBE": 2.01, "LAK": 2.3}, {"member": "Co2Si: H bound to a vacancy on the Co site 4c (number 1)"}, {"member": "Co2Si: H bound to a vacancy on the Co site 4c (number 2)"}, {"member": "Co2Si: H bound to a vacancy on the Si site"}, {"member": "Co: H bound to a vacancy on the Co site"}, {"member": "CuAl: H begun on the Al site 4i (number 2), with a host atom displaced", "note": "A host atom has moved 2.31 Å from its site, so the name says only how the defect began, and the method is less reliable for it.", "r²SCAN": 7.28, "PBEsol": 6.65, "RPBE": 6.53, "LAK": 7.29}, {"member": "CuAl: H bound to a vacancy on the Al site 2d", "r²SCAN": 6.53, "PBEsol": 5.95, "RPBE": 5.97, "LAK": 6.74}, {"member": "CuAl: H bound to a vacancy on the Cu site 2a", "r²SCAN": 5.6, "PBEsol": 5.15, "RPBE": 5.22, "LAK": 5.76}, {"member": "CuAl: H bound to a vacancy on the Cu site 4i (number 1)", "r²SCAN": 5.95, "PBEsol": 5.68, "RPBE": 5.8, "LAK": 5.93}, {"member": "CuAl: H bound to a vacancy on the Cu site 4i (number 2)", "r²SCAN": 6.68, "PBEsol": 6.24, "RPBE": 6.66, "LAK": 6.77}, {"member": "IrAl: H bound to a vacancy on the Al site", "note": "The small cell's value is 32% higher, so the large one's may not have converged. Spin–orbit coupling, which these values lack, raises the small cell's by 20%.", "r²SCAN": 4.75, "PBEsol": 4.26, "RPBE": 4.11, "LAK": 5.61}, {"member": "IrAl: H bound to a vacancy on the Ir site", "note": "Spin–orbit coupling, which these values lack, raises the small cell's by 59%.", "r²SCAN": 8.27, "PBEsol": 7.75, "RPBE": 7.64, "LAK": 9.14}, {"member": "Mo3Al: H bound to a vacancy on the Al site", "r²SCAN": 5.0, "PBEsol": 4.49, "RPBE": 4.96, "LAK": 6.04}, {"member": "Mo3Al: H bound to a vacancy on the Mo site", "r²SCAN": 45.6, "PBEsol": 48.0, "RPBE": 46.1, "LAK": 41.5}, {"member": "Mo3Si: H bound to a vacancy on the Mo site", "r²SCAN": 19.4, "PBEsol": 20.0, "RPBE": 19.9, "LAK": 19.2}, {"member": "Mo3Si: H bound to a vacancy on the Si site", "r²SCAN": 4.98, "PBEsol": 5.05, "RPBE": 5.05, "LAK": 5.14}, {"member": "Nb: H bound to a vacancy on the Nb site", "r²SCAN": 4.96, "PBEsol": 4.68, "RPBE": 4.91, "LAK": 5.49}, {"member": "NbSi2: H bound to a vacancy on the Nb site", "r²SCAN": 70.8, "PBEsol": 69.6, "RPBE": 69.3, "LAK": 70.5}, {"member": "NbSi2: H bound to a vacancy on the Si site", "note": "Another form lies within 0.04 eV, and may be the real one.", "r²SCAN": 41.1, "PBEsol": 36.8, "RPBE": 38.7, "LAK": 41.7}, {"member": "Ni2Al3: H bound to a vacancy on the Al site 1a", "r²SCAN": 11.9, "PBEsol": 10.5, "RPBE": 11.0, "LAK": 12.7}, {"member": "Ni2Al3: H bound to a vacancy on the Al site 2d", "r²SCAN": 10.9, "PBEsol": 9.68, "RPBE": 10.1, "LAK": 11.7}, {"member": "Ni2Al3: H bound to a vacancy on the Ni site", "r²SCAN": 12.0, "PBEsol": 10.9, "RPBE": 11.3, "LAK": 11.6}, {"member": "Ni2Si: H bound to a vacancy on the Ni site 4c (number 1)", "r²SCAN": 11.5, "PBEsol": 11.2, "RPBE": 11.3, "LAK": 12.0}, {"member": "Ni2Si: H bound to a vacancy on the Ni site 4c (number 2)", "r²SCAN": 11.9, "PBEsol": 11.6, "RPBE": 11.7, "LAK": 12.6}, {"member": "Ni2Si: H bound to a vacancy on the Si site", "r²SCAN": 15.1, "PBEsol": 14.9, "RPBE": 15.4, "LAK": 15.3}, {"member": "Ni3Al: H bound to a vacancy on the Al site"}, {"member": "Ni3Al: H bound to a vacancy on the Ni site"}, {"member": "NiSi2: H bound to a vacancy on the Ni site", "note": "By our own energies silicon separates from this compound before it reaches its exact composition. Even beside silicon, Ni would occupy more than 2% of the Si sites at 400 °C in r²SCAN and RPBE, though not in PBEsol, so the real crystal may never be dilute in its defects.", "r²SCAN": 21.2, "PBEsol": 17.7, "RPBE": 15.7, "LAK": 22.8}, {"member": "NiSi2: H bound to a vacancy on the Si site", "note": "By our own energies silicon separates from this compound before it reaches its exact composition. Even beside silicon, Ni would occupy more than 2% of the Si sites at 400 °C in r²SCAN and RPBE, though not in PBEsol, so the real crystal may never be dilute in its defects.", "r²SCAN": 11.7, "PBEsol": 9.99, "RPBE": 9.74, "LAK": 12.7}, {"member": "RhAl: H bound to a vacancy on the Al site", "note": "The small cell's value is 18% higher, so the large one's may not have converged.", "r²SCAN": 3.78, "PBEsol": 3.57, "RPBE": 3.66, "LAK": 4.05}, {"member": "RhAl: H bound to a vacancy on the Rh site", "r²SCAN": 9.85, "PBEsol": 9.73, "RPBE": 9.68, "LAK": 10.1}, {"member": "RuSi (CsCl type): H bound to a vacancy on the Ru site", "r²SCAN": 3.88, "PBEsol": 3.88, "RPBE": 3.87, "LAK": 3.91}, {"member": "RuSi (CsCl type): H bound to a vacancy on the Si site", "note": "The small cell's value is 62% higher, so the large one's may not have converged. In r²SCAN, PBEsol, RPBE and LAK the program warns that the defect's disturbance fills the supercell.", "r²SCAN": 7.05, "PBEsol": 6.24, "RPBE": 6.08, "LAK": 7.02}, {"member": "TaSi2: H bound to a vacancy on the Si site", "note": "Another form lies within 0.04 eV, and may be the real one.", "r²SCAN": 36.0, "PBEsol": 34.6, "RPBE": 34.1, "LAK": 35.2}, {"member": "TaSi2: H bound to a vacancy on the Ta site", "r²SCAN": 65.5, "PBEsol": 64.6, "RPBE": 64.0, "LAK": 63.2}, {"member": "TiAl: H bound to a vacancy on the Al site"}, {"member": "TiAl: H bound to a vacancy on the Ti site"}, {"member": "TiSi2 (C49): H bound to a vacancy on the Si site 4c (number 1)", "r²SCAN": 27.6, "PBEsol": 25.5, "RPBE": 30.3, "LAK": 28.3}, {"member": "TiSi2 (C49): H bound to a vacancy on the Si site 4c (number 2)", "r²SCAN": 32.6, "PBEsol": 29.8, "RPBE": 34.1, "LAK": 33.7}, {"member": "TiSi2 (C49): H bound to a vacancy on the Ti site", "r²SCAN": 76.2, "PBEsol": 71.3, "RPBE": 76.1, "LAK": 76.6}, {"member": "W: H bound to a vacancy on the W site", "note": "Spin–orbit coupling, which these values lack, raises the small cell's by 37%.", "r²SCAN": 11.6, "PBEsol": 8.71, "RPBE": 10.7, "LAK": 17.4}, {"member": "ZrSi2: H bound to a vacancy on the Si site 4c (number 1)", "note": "The small cell's value is 17% higher, so the large one's may not have converged. Another form lies within 0.04 eV, and may be the real one.", "r²SCAN": 22.6, "PBEsol": 20.8, "RPBE": 21.2, "LAK": 23.1}, {"member": "ZrSi2: H bound to a vacancy on the Si site 4c (number 2)", "r²SCAN": 26.1, "PBEsol": 22.8, "RPBE": 25.0, "LAK": 28.0}, {"member": "ZrSi2: H bound to a vacancy on the Zr site", "r²SCAN": 36.7, "PBEsol": 35.6, "RPBE": 33.7, "LAK": 37.0}, {"member": "Ag: H bound to a vacancy on the Ag site", "r²SCAN": 3.98, "PBEsol": 3.59, "RPBE": 4.17, "LAK": 4.56}, {"member": "Au: H bound to a vacancy on the Au site", "r²SCAN": 3.43, "PBEsol": 3.13, "RPBE": 3.51, "LAK": 3.91}, {"member": "Ni: H bound to a vacancy on the Ni site"}, {"member": "Pd: H bound to a vacancy on the Pd site"}, {"member": "Pt: H bound to a vacancy on the Pt site"}, {"member": "V: H bound to a vacancy on the V site"}]}]}